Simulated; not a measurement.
{"series": "The B–Y system: Hall coefficients", "what_changes": "the structure, and the share of Y where the formulas differ", "about": "These values are gathered from the members' own records, and the series may have further members that aren't given here. A pair of members is compared in the methods that have both. The methods disagree on it if two put it in opposite orders, each by more than any stated margin, and it's otherwise too close to tell if one is within that margin. Signs are counted likewise. A percentage is null where the mean size is within the margin. Agreement between methods doesn't show that they're right.", "quantities": [{"quantity": "the mean weak-field Hall coefficient at 295 K, for equal mean free paths, in 1e-10 m³/C", "methods_and_checks": ["Plane-wave PAW DFT, on perfect crystals at zero pressure, some of which may really be disordered, or stable only at another pressure or temperature. The main method is r²SCAN. Every method takes the main one's 0 K lattice. The transport is semiclassical, and the scattering isn't calculated: all states are assumed to have equal paths. The mean is a third of the Hall tensor's trace, and is negative for electrons. Our Hall coefficients missed their lab check, which was fixed beforehand for equal paths. In 15 nonmagnetic compounds at room temperature, two of them silicides and none an aluminide, the main method's differed from the measured ones by a median 59%, with one sign wrong, and 5 of 14 elements' signs were wrong too. For equal times the compounds' differed by 57%, with no sign wrong. With the phonons' own scattering they differed by 39%, with no sign wrong, in the 14 that gave a value. Most of the measurements are of films or were read off figures, and three doubtful ones were left out. Other studies of three of our worst misses, which we looked for only afterwards, differ from those used by up to tenfold and lie nearer to ours, so these figures may overstate our errors up to twofold."], "members": [{"member": "YB12 (Fm-3m)", "r²SCAN": -4.75, "PBEsol": -4.75, "LAK": -4.74, "HSE06": -4.75, "r²SCAN with spin–orbit coupling": -4.75}, {"member": "YB6 (Pm-3m)", "r²SCAN": -2.29, "PBEsol": -2.0, "LAK": -2.11, "HSE06": -1.6, "r²SCAN with spin–orbit coupling": -2.29}, {"member": "YB4 (P4/mbm)", "note": "In r²SCAN its bands' parts of the mean Hall coefficient for equal paths nearly cancel, so unequal scattering could change even its sign. In r²SCAN its ρλ differs 2.1-fold between directions, so a polycrystal's Hall coefficient can lie far from this mean.", "r²SCAN": -6.19, "PBEsol": -5.81, "LAK": -6.23, "HSE06": -6.36, "r²SCAN with spin–orbit coupling": -6.21}, {"member": "YB2 (P6/mmm)", "note": "The mean Hall coefficient's sign depends on the scattering: r²SCAN's for equal paths is the opposite of that for the phonons' own scattering in RPBE, and so may be wrong.", "r²SCAN": 0.457, "PBEsol": 0.366, "LAK": 0.373, "HSE06": 0.106, "r²SCAN with spin–orbit coupling": 0.457}], "agreement": {"margin": 0.05, "all methods": {"on_each_member's_sign": {"agree": 4, "disagree": 0}, "on_each_pair's_order": {"agree": 6, "disagree": 0}}, "PBEsol against r²SCAN": {"on_each_member's_sign": {"agree": 4, "disagree": 0}, "on_each_pair's_order": {"agree": 6, "disagree": 0}, "mean_difference": 0.145, "mean_absolute_difference_as_percent_of_the_mean_size": 5.6, "mean_absolute_difference_in_changes_between_members_as_percent_of_their_mean_size": 7.6}, "LAK against r²SCAN": {"on_each_member's_sign": {"agree": 4, "disagree": 0}, "on_each_pair's_order": {"agree": 6, "disagree": 0}, "mean_difference": 0.0165, "mean_absolute_difference_as_percent_of_the_mean_size": 2.3, "mean_absolute_difference_in_changes_between_members_as_percent_of_their_mean_size": 3.8}, "HSE06 against r²SCAN": {"on_each_member's_sign": {"agree": 4, "disagree": 0}, "on_each_pair's_order": {"agree": 6, "disagree": 0}, "mean_difference": 0.0422, "mean_absolute_difference_as_percent_of_the_mean_size": 8.8, "mean_absolute_difference_in_changes_between_members_as_percent_of_their_mean_size": 14.7}, "r²SCAN with spin–orbit coupling against r²SCAN": {"on_each_member's_sign": {"agree": 4, "disagree": 0}, "on_each_pair's_order": {"agree": 6, "disagree": 0}, "mean_difference": -0.005, "mean_absolute_difference_as_percent_of_the_mean_size": 0.1, "mean_absolute_difference_in_changes_between_members_as_percent_of_their_mean_size": 0.3}}}, {"quantity": "the mean weak-field Hall coefficient at 295 K, for equal relaxation times, in 1e-10 m³/C", "methods_and_checks": ["Plane-wave PAW DFT, on perfect crystals at zero pressure, some of which may really be disordered, or stable only at another pressure or temperature. The main method is r²SCAN. Every method takes the main one's 0 K lattice. The transport is semiclassical, and the scattering isn't calculated: all states are assumed to have equal times. The mean is a third of the Hall tensor's trace, and is negative for electrons. Our Hall coefficients missed their lab check, which was fixed beforehand for equal paths. In 15 nonmagnetic compounds at room temperature, two of them silicides and none an aluminide, the main method's differed from the measured ones by a median 59%, with one sign wrong, and 5 of 14 elements' signs were wrong too. For equal times the compounds' differed by 57%, with no sign wrong. With the phonons' own scattering they differed by 39%, with no sign wrong, in the 14 that gave a value. Most of the measurements are of films or were read off figures, and three doubtful ones were left out. Other studies of three of our worst misses, which we looked for only afterwards, differ from those used by up to tenfold and lie nearer to ours, so these figures may overstate our errors up to twofold."], "members": [{"member": "YB12 (Fm-3m)", "r²SCAN": -4.53, "PBEsol": -4.53, "LAK": -4.53, "HSE06": -4.56, "r²SCAN with spin–orbit coupling": -4.53}, {"member": "YB6 (Pm-3m)", "r²SCAN": -3.8, "PBEsol": -3.73, "LAK": -3.8, "HSE06": -3.68, "r²SCAN with spin–orbit coupling": -3.79}, {"member": "YB4 (P4/mbm)", "note": "In r²SCAN its bands' parts of the mean Hall coefficient for equal paths nearly cancel, so unequal scattering could change even its sign. In r²SCAN its ρλ differs 2.1-fold between directions, so a polycrystal's Hall coefficient can lie far from this mean.", "r²SCAN": -9.28, "PBEsol": -9.81, "LAK": -9.22, "HSE06": -10.5, "r²SCAN with spin–orbit coupling": -9.29}, {"member": "YB2 (P6/mmm)", "note": "The mean Hall coefficient's sign depends on the scattering: r²SCAN's for equal paths is the opposite of that for the phonons' own scattering in RPBE, and so may be wrong.", "r²SCAN": 0.933, "PBEsol": 0.899, "LAK": 0.823, "HSE06": 0.592, "r²SCAN with spin–orbit coupling": 0.932}], "agreement": {"margin": 0.05, "all methods": {"on_each_member's_sign": {"agree": 4, "disagree": 0}, "on_each_pair's_order": {"agree": 6, "disagree": 0}}, "PBEsol against r²SCAN": {"on_each_member's_sign": {"agree": 4, "disagree": 0}, "on_each_pair's_order": {"agree": 6, "disagree": 0}, "mean_difference": -0.124, "mean_absolute_difference_as_percent_of_the_mean_size": 3.4, "mean_absolute_difference_in_changes_between_members_as_percent_of_their_mean_size": 5.8}, "LAK against r²SCAN": {"on_each_member's_sign": {"agree": 4, "disagree": 0}, "on_each_pair's_order": {"agree": 6, "disagree": 0}, "mean_difference": -0.0125, "mean_absolute_difference_as_percent_of_the_mean_size": 0.9, "mean_absolute_difference_in_changes_between_members_as_percent_of_their_mean_size": 1.6}, "HSE06 against r²SCAN": {"on_each_member's_sign": {"agree": 4, "disagree": 0}, "on_each_pair's_order": {"agree": 6, "disagree": 0}, "mean_difference": -0.368, "mean_absolute_difference_as_percent_of_the_mean_size": 9.2, "mean_absolute_difference_in_changes_between_members_as_percent_of_their_mean_size": 13.8}, "r²SCAN with spin–orbit coupling against r²SCAN": {"on_each_member's_sign": {"agree": 4, "disagree": 0}, "on_each_pair's_order": {"agree": 6, "disagree": 0}, "mean_difference": -0.00025, "mean_absolute_difference_as_percent_of_the_mean_size": 0.1, "mean_absolute_difference_in_changes_between_members_as_percent_of_their_mean_size": 0.2}}}, {"quantity": "the transverse magnetoresistance at 295 K, in 10 T and for a path of 10 nm, in %", "methods_and_checks": ["Plane-wave PAW DFT, on perfect crystals at zero pressure, some of which may really be disordered, or stable only at another pressure or temperature. The main method is r²SCAN. Every method takes the main one's 0 K lattice. The transport is semiclassical, and the scattering isn't calculated: all states are assumed to have equal paths. It's a mean over three axes at right angles, and has no lab check."], "members": [{"member": "YB12 (Fm-3m)", "r²SCAN": 0.32, "PBEsol": 0.33, "LAK": 0.31, "HSE06": 0.31, "r²SCAN with spin–orbit coupling": 0.32}, {"member": "YB6 (Pm-3m)", "r²SCAN": 0.97, "PBEsol": 0.9, "LAK": 0.97, "HSE06": 0.93, "r²SCAN with spin–orbit coupling": 0.94}, {"member": "YB4 (P4/mbm)", "r²SCAN": 3.8, "PBEsol": 3.7, "LAK": 3.8, "HSE06": 3.7, "r²SCAN with spin–orbit coupling": 4.4}, {"member": "YB2 (P6/mmm)", "r²SCAN": 0.31, "PBEsol": 0.31, "LAK": 0.32, "HSE06": 0.31, "r²SCAN with spin–orbit coupling": 0.31}], "agreement": {"margin": 0.01, "all methods": {"on_each_member's_sign": {"agree": 4, "disagree": 0}, "on_each_pair's_order": {"agree": 5, "disagree": 0, "too_close_to_tell": 1}}, "PBEsol against r²SCAN": {"on_each_member's_sign": {"agree": 4, "disagree": 0}, "on_each_pair's_order": {"agree": 5, "disagree": 0, "too_close_to_tell": 1}, "mean_difference": -0.04, "mean_absolute_difference_as_percent_of_the_mean_size": 3.3, "mean_absolute_difference_in_changes_between_members_as_percent_of_their_mean_size": 3.6}, "LAK against r²SCAN": {"on_each_member's_sign": {"agree": 4, "disagree": 0}, "on_each_pair's_order": {"agree": 5, "disagree": 0, "too_close_to_tell": 1}, "mean_difference": 0.0, "mean_absolute_difference_as_percent_of_the_mean_size": 0.4, "mean_absolute_difference_in_changes_between_members_as_percent_of_their_mean_size": 0.5}, "HSE06 against r²SCAN": {"on_each_member's_sign": {"agree": 4, "disagree": 0}, "on_each_pair's_order": {"agree": 5, "disagree": 0, "too_close_to_tell": 1}, "mean_difference": -0.0375, "mean_absolute_difference_as_percent_of_the_mean_size": 2.8, "mean_absolute_difference_in_changes_between_members_as_percent_of_their_mean_size": 3.0}, "r²SCAN with spin–orbit coupling against r²SCAN": {"on_each_member's_sign": {"agree": 4, "disagree": 0}, "on_each_pair's_order": {"agree": 5, "disagree": 0, "too_close_to_tell": 1}, "mean_difference": 0.143, "mean_absolute_difference_as_percent_of_the_mean_size": 11.7, "mean_absolute_difference_in_changes_between_members_as_percent_of_their_mean_size": 17.0}}}]}